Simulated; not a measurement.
{"material": "amorphous Zn₇₁Hf₂₉ oxide", "family": "amorphous oxide semiconductors", "design": {"base": "Zn", "second": "Hf", "second_percent": 29, "third": null, "third_percent": 0, "fourth": null, "fourth_percent": 0}, "nominal_atomic_percent": {"Hf": 12.66, "O": 56.33, "Zn": 31.0}, "method": "One cell of this glass, which learned potentials quenched from the melt and DFT then relaxed. One cell's values scatter about the glass's. Springs kept the hot anions from pairing. So fast a quench leaves more disorder than a real glass has, and the composition may really crystallise or unmix. VASP then calculated the cells in r²SCAN+rVV10 at one k-point, without spin. A cell counts as relaxed if no force is over 0.15 eV/Å. A learned potential proposes how the ions follow a strain or a field, and directions in which it slides are pinned. That can leave one cell's modulus a fifth too high. The moduli are Voigt's averages, an upper bound. Neighbours are counted within 1.32 times the cation's usual distance to its three nearest anions, and their means are over the cations. The mean bond length averages each kind of bond's median. The formation energy is from the elements' crystals and molecules, whose runs had their own cutoff and k-meshes, with no correction. The electrons' responses are plain r²SCAN's. ε∞ is from our DFT code, by perturbation theory on a 3×3×3 mesh, with the cells as VASP had relaxed them. The ions' part of κ is VASP's, with Born charges from a finite field at one k-point. The spectrum is VASP's, of independent electrons on a 3×3×3 mesh, with the empty bands raised by HSE06's shift. Tauc's line is fitted where α is 30,000 to 200,000 per cm, and no gap is given where it ends well below the cells' lowest transitions. The index is at 633 nm, from our DFT code's ε∞, with that spectrum's dispersion.", "check_against_measurements": {"summary": "Against measurements on dense films and bulk glasses of oxides and oxynitrides, this method's mean error, and its root-mean-square error in a change, were: density 1% low and 5% (45 cases); Young's modulus 18% low and 21% (29 cases); index 1% high and 3% (34 cases); dielectric constant κ 3% low and 37% (76 cases); Tauc gap 13% low and 23% (31 cases, and 1 with no value). Over amorphous materials of all sorts, they were 1% high and 2% for 50 bond lengths, and 1% high and 13% for 53 coordination numbers. No formation energy or thermal conductivity was compared. Those cases had ε∞ from VASP's finite field at one k-point, so the index and κ with our DFT code's ε∞ haven't been compared with measurements.", "properties": {"density": {"bar": "met", "least_change_taken_as_resolved": "12%"}, "Young's modulus": {"bar": "missed, with an error in a change of 21% (23% among films), against a bar of 11% and 64% for predicting no change", "least_change_taken_as_resolved": "26%"}, "refractive index": {"bar": "missed, with an error in a change of 4.1% among films, against a bar of 3.5% and 19% for predicting no change", "least_change_taken_as_resolved": "7%"}, "dielectric constant κ": {"bar": "missed, with an error in a change of 37% (45% among films), against a bar of 15% and 90% for predicting no change", "least_change_taken_as_resolved": "57%"}, "mean bond length": {"bar": "missed, with an error in a change of 2.7% among films, against a bar of 2% and 22% for predicting no change", "least_change_taken_as_resolved": "4%"}, "mean coordination number": {"bar": "missed, with an error in a change of 13% (15% among films), against a bar of 10% and 69% for predicting no change", "least_change_taken_as_resolved": "17%"}}}, "atoms_in_the_cell": {"Hf": 13, "O": 57, "Zn": 31}, "density_g_per_cm3": 6.81, "youngs_modulus_gpa": 98.635, "mean_coordination": 4.682, "mean_bond_length_angstrom": 2.031, "formation_energy_ev_per_atom": -2.336, "static_dielectric_constant": 15.27, "refractive_index": 2.03, "bulk_modulus_gpa": 98.193, "shear_modulus_gpa": 37.009, "electronic_dielectric_constant": 3.987, "hse06_gap_between_levels_at_gamma_ev": 3.476, "failures": [], "structure_from_the_learned_potential": {"cubic_cell_side_angstrom": 10.932, "positions_angstrom": {"Hf": [[7.192, 10.674, 10.482], [4.659, 8.608, 1.837], [1.921, 4.69, 10.434], [7.989, 5.014, 7.165], [5.092, 4.981, 5.35], [9.612, 10.052, 5.275], [0.243, 4.106, 2.257], [3.424, 2.724, 2.378], [2.414, 3.048, 5.58], [7.849, 5.201, 3.677], [10.327, 1.745, 10.629], [8.597, 4.972, 10.72], [4.35, 10.913, 5.012]], "O": [[7.023, 0.507, 8.638], [6.096, 6.3, 4.053], [3.573, 6.43, 5.589], [5.308, 9.258, 6.642], [8.57, 2.843, 10.711], [2.083, 8.034, 7.629], [7.129, 8.908, 9.543], [1.878, 6.746, 10.851], [4.659, 7.136, 8.933], [8.596, 0.85, 5.892], [3.756, 4.304, 9.858], [8.876, 5.805, 5.406], [2.869, 9.558, 5.141], [8.525, 7.195, 3.206], [1.508, 2.621, 3.652], [3.17, 7.419, 2.801], [3.645, 4.096, 4.042], [1.105, 2.641, 7.101], [2.183, 4.229, 1.498], [3.072, 1.632, 0.758], [4.283, 0.981, 3.232], [1.308, 4.916, 5.533], [3.056, 1.218, 5.758], [0.022, 8.568, 1.632], [5.276, 9.17, 3.733], [6.159, 1.38, 0.259], [0.091, 10.695, 6.668], [10.821, 2.186, 1.58], [5.817, 1.094, 5.92], [9.203, 4.868, 8.839], [7.308, 1.597, 2.959], [6.176, 9.799, 1.203], [10.573, 4.848, 0.536], [3.355, 9.258, 0.459], [3.979, 1.542, 8.853], [0.631, 6.044, 3.094], [5.028, 3.49, 1.521], [8.638, 6.988, 10.922], [8.097, 6.978, 7.775], [6.866, 3.928, 4.965], [6.004, 5.781, 6.949], [9.618, 4.045, 3.531], [9.791, 1.409, 8.66], [6.757, 3.433, 7.908], [9.106, 0.028, 0.079], [0.91, 3.005, 9.799], [1.225, 5.508, 8.562], [10.233, 10.709, 3.605], [0.841, 0.172, 10.243], [10.551, 8.78, 9.336], [5.204, 7.024, 0.814], [7.578, 4.704, 1.703], [6.608, 5.287, 10.111], [4.019, 3.74, 6.646], [7.783, 9.163, 5.548], [9.504, 3.554, 6.688], [10.727, 8.348, 5.432]], "Zn": [[1.358, 9.202, 6.192], [10.803, 10.549, 8.541], [10.17, 1.705, 6.747], [2.068, 6.132, 6.885], [6.722, 7.985, 7.029], [6.375, 7.268, 10.082], [3.851, 8.027, 4.617], [2.615, 10.927, 0.03], [7.256, 2.695, 1.408], [2.252, 2.103, 8.548], [7.95, 2.222, 8.76], [0.258, 1.224, 3.219], [5.915, 0.553, 2.202], [5.202, 2.209, 7.469], [2.429, 5.764, 3.919], [10.877, 4.02, 8.159], [6.994, 10.729, 6.84], [0.936, 7.411, 9.151], [5.643, 5.154, 0.955], [6.951, 8.122, 4.157], [5.178, 5.078, 8.685], [8.852, 7.944, 9.19], [7.326, 1.952, 4.822], [3.558, 7.52, 10.39], [10.249, 6.997, 4.277], [10.633, 9.71, 0.231], [10.402, 4.466, 5.283], [1.492, 7.404, 1.789], [3.972, 8.34, 7.578], [4.577, 2.375, 10.535], [9.347, 7.629, 1.576]]}}, "structure_relaxed_by_dft": {"cubic_cell_side_angstrom": 10.864, "positions_angstrom": {"Hf": [[7.15, 10.617, 10.41], [4.607, 8.602, 1.764], [1.911, 4.658, 10.391], [7.935, 4.99, 7.113], [5.063, 4.943, 5.328], [9.528, 9.951, 5.241], [0.256, 4.057, 2.266], [3.418, 2.669, 2.392], [2.413, 3.004, 5.58], [7.805, 5.2, 3.657], [10.261, 1.729, 10.572], [8.563, 4.975, 10.676], [4.329, 10.808, 5.028]], "O": [[6.845, 0.595, 8.591], [6.021, 6.25, 3.996], [3.549, 6.402, 5.558], [5.237, 9.258, 6.571], [8.509, 2.837, 10.676], [2.067, 8.004, 7.597], [7.051, 8.887, 9.411], [1.877, 6.705, 10.786], [4.61, 7.018, 8.831], [8.515, 0.796, 5.865], [3.744, 4.182, 9.81], [8.836, 5.798, 5.374], [2.81, 9.491, 5.036], [8.458, 7.19, 3.184], [1.512, 2.574, 3.654], [3.175, 7.367, 2.734], [3.63, 4.046, 4.063], [1.058, 2.625, 7.063], [2.192, 4.216, 1.521], [3.045, 1.615, 0.791], [4.285, 0.967, 3.257], [1.311, 4.867, 5.512], [3.029, 1.169, 5.828], [0.052, 8.562, 1.648], [5.238, 9.155, 3.678], [6.104, 1.371, 0.271], [0.073, 10.646, 6.604], [10.758, 2.15, 1.589], [5.77, 1.103, 5.908], [9.146, 4.801, 8.788], [7.306, 1.583, 2.964], [6.212, 9.719, 1.195], [10.54, 4.817, 0.538], [3.404, 9.277, 0.319], [3.821, 1.322, 8.927], [0.626, 6.005, 3.087], [5.037, 3.489, 1.581], [8.591, 6.988, 10.853], [8.059, 6.924, 7.76], [6.845, 3.926, 4.971], [5.988, 5.832, 6.867], [9.547, 4.012, 3.513], [9.677, 1.419, 8.61], [6.626, 3.457, 7.888], [9.081, 10.859, 0.055], [0.888, 2.995, 9.756], [1.223, 5.46, 8.518], [10.14, 10.572, 3.55], [0.901, 0.224, 10.095], [10.512, 8.746, 9.285], [5.187, 7.019, 0.77], [7.562, 4.704, 1.699], [6.578, 5.238, 10.052], [4.011, 3.703, 6.678], [7.705, 9.05, 5.543], [9.378, 3.509, 6.615], [10.648, 8.266, 5.473]], "Zn": [[1.354, 9.173, 6.163], [10.713, 10.506, 8.476], [10.072, 1.689, 6.695], [2.049, 6.107, 6.848], [6.662, 7.894, 6.929], [6.347, 7.206, 9.94], [3.817, 7.972, 4.531], [2.857, 0.125, 10.5], [7.195, 2.7, 1.427], [2.146, 2.017, 8.512], [7.859, 2.272, 8.762], [0.264, 1.161, 3.209], [5.922, 0.516, 2.235], [5.139, 2.071, 7.533], [2.426, 5.71, 3.885], [10.798, 3.986, 8.103], [6.941, 10.647, 6.829], [0.91, 7.345, 9.09], [5.607, 5.16, 0.976], [6.881, 8.102, 4.063], [5.162, 4.953, 8.601], [8.808, 7.954, 9.124], [7.278, 1.955, 4.823], [3.534, 7.505, 10.274], [10.196, 6.955, 4.266], [10.744, 9.69, 0.216], [10.346, 4.414, 5.254], [1.468, 7.341, 1.779], [3.958, 8.246, 7.489], [4.553, 2.421, 10.525], [9.262, 7.709, 1.561]]}}, "run_times": ["r²SCAN response to a field in our DFT code, 4 runs (101 to 103 atoms): 34 to 35 s each on one H100."]}